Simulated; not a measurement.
{"formula": "K4H3F", "space_group": "Pm-3m", "property": "relaxed structure and formation energy", "method": {"name": "r²SCAN", "program": "dft", "known_error": "On compounds other than oxides and halides in our tests, it missed measured formation enthalpies by 0.06 eV per atom and volumes by 1.6% on average. Its competing phases and elements may have used any of our builds. Put on one zero, their energies agreed within 0.13 meV per atom in nine of ten, but about one magnetic run in fifty ended in another state."}, "notes": ["A learned potential took the relaxation's first steps, and DFT finished it. No distortion of lower symmetry was looked for, except any that an order of spins or orbitals brings, so the crystal may be unstable against one.", "The hull is built from a list of measured and predicted phases of these elements, in the same method. Most of those were relaxed by a learned potential and then loosely by DFT, which in a few left the potential's cell as it was.", "The formation energy leaves out zero-point energy, which matters with so much hydrogen.", "A label such as K1 counts that element's sites, in the structure's order.", "The formation energy is relative to bcc K, H₂ molecules and F₂ molecules.", "The gap in r²SCAN is typically 20 to 30% too narrow, by our tests."], "structure": {"cell": {"a": 5.536}, "sites": [["K", "1a", 0, 0, 0], ["K", "3c", 0, 0.5, 0.5], ["H", "3d", 0.5, 0, 0], ["F", "1b", 0.5, 0.5, 0.5]], "relaxed_in": "r²SCAN", "before_relaxation": {"source": "a calculated one from the Alexandria database", "space_group": "Pm-3m", "cell": {"a": 5.591}, "sites": [["K", "1a", 0, 0, 0], ["K", "3c", 0, 0.5, 0.5], ["H", "3d", 0.5, 0, 0], ["F", "1b", 0.5, 0.5, 0.5]]}}, "values": {"formation_energy_eV_per_atom": -0.942, "energy_above_hull_meV_per_atom": 9, "cohesive_energy_eV_per_atom": 2.35, "band_gap_eV": 3.89, "gap_is_direct": true, "least_direct_gap_eV": 3.89, "density_g_per_cm3": 1.75, "volume_Å3_per_atom": 21.21, "magnetic_order": "none", "dimensions_of_bonding": 3, "is_polar": false, "nearest_neighbours_Å": {"K–F": 2.77, "K–H": 2.77}, "neighbours": {"K1": "6 H at 2.77 Å [KH₆ octahedron]", "K2": "4 H at 2.77 Å and 2 F at 2.77 Å (F–K–F 180°) [KH₄F₂ octahedron]", "H": "6 K at 2.77 Å", "F": "6 K at 2.77 Å"}, "shortest_distances_of_other_pairs_Å": {"K–K": 3.91}, "lowest_mixture_of_other_formulas": [{"formula": "KH", "space_group": "Fm-3m", "share_of_atoms": 0.75, "formation_energy_eV_per_atom": -0.292, "structure_is_from": "the Materials Project"}, {"formula": "KF", "space_group": "Fm-3m", "share_of_atoms": 0.25, "formation_energy_eV_per_atom": -2.929, "structure_is_from": "the Materials Project"}], "energy_above_that_mixture_meV_per_atom": 9}, "notes_on_the_results": {"notes": ["Another structure of this formula, one from Alexandria in space group I4/mmm, lies 3 meV per atom below the crystal, which counts as a tie, and has nearly the same volume.", "No moments survive from a start with parallel spins.", "The band gap is direct, at R."]}, "run_times": {"relaxation_and_ground_state": ["The learned potential PET-MAD, first guess at the structure, which DFT may not use (8 atoms): 8 s on 4 vCPUs (Intel Xeon).", "r²SCAN single point, 2 runs (8 atoms): 8 s (54 k-points, spin-polarised) and 8 s (256 k-points) on 4 vCPUs (Intel Xeon).", "r²SCAN relaxation (8 atoms, 54 k-points, 4 steps): 7 s on 4 vCPUs (Intel Xeon).", "r²SCAN single point with band energies, 2 runs (8 atoms, 54 k-points): 6 s (bands at 11 k-points) and 9 s (bands at 36 k-points) on 4 vCPUs (Intel Xeon).", "Together these used 3.1 vCPU-minutes."]}}